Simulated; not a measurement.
{"formula": "CdSe0.486S0.514", "space_group": "F-43m", "property": "random alloy", "of": {"alloy": "CdSe1-xSx", "x": 0.514}, "method": {"name": "r²SCAN+rVV10 on a special quasirandom cell of 70 atoms, at 0 K and without the entropy of mixing; the gap is HSE06's without spin–orbit coupling, self-consistent on one k-point, plus what a dense mesh adds in the end members, and with degenerate band edges averaged", "program": "The DFT code, and icet 4.0 for the arrangement", "known_error": "In our tests on 14 alloys of tetrahedral semiconductors, the gap (with spin–orbit coupling, where that was calculated) was on average 0.2 eV narrower than the measured one (mostly at low temperature); outside the nitrides the bowing was on average 0.1 eV off, and usually too small; and six alloys' interaction parameters lay on average 0.03 eV from those fitted to phase diagrams, usually above."}, "notes": ["The distances are means over each shared site's 4 nearest atoms.", "The formation energy is relative to hcp Cd, trigonal Se and orthorhombic S₈.", "Our list of phases has no other structure of this formula, so none was compared."], "structure": {"cell": {"a": 5.97}, "sites": [["Cd", "4a", 0, 0, 0], [{"Se": 0.486, "S": 0.514}, "4c", 0.25, 0.25, 0.25]], "relaxed_in": "r²SCAN+rVV10", "starting_structure": "one between the relaxed CdSe and CdS, both begun in the structure of CdSe, which is a calculated one from the Materials Project"}, "values": {"band_gap_eV": 1.79, "band_gap_with_spin_orbit_eV": 1.72, "gap_type": "direct", "valence_top_at": "Γ", "conduction_bottom_at": "Γ", "bowing_at_this_x_eV": 0.19, "end_members_gaps_in_this_structure_eV": {"CdSe": 1.52, "CdS": 2.14}, "mixing_energy_meV_per_atom": 3.7, "interaction_parameter_eV_per_shared_site": 0.029, "formation_energy_eV_per_atom": -0.752, "density_g_per_cm3": 5.22, "volume_Å3_per_atom": 26.6, "volume_above_vegards_law_percent": -0.1, "mean_nearest_neighbour_distances_Å": {"Cd–Se": 2.63, "Cd–S": 2.54}}, "ground_state": {"method": "r²SCAN+rVV10", "program": "dft", "energy_above_hull_meV_per_atom": 4}, "notes_on_the_results": {"notes": ["The gap with spin–orbit coupling is HSE06's, less the 0.07 eV that the coupling takes from r²SCAN+rVV10's gap in this cell.", "The structure is the supercell's average, in CdSe's symmetry, and the atoms lie up to 0.17 Å from its sites. A learned potential took the relaxation's first steps, and DFT finished it."]}, "run_times": {"this_property": ["r²SCAN+rVV10 single point, 6 runs (2 atoms): from 4 s (9×9×9 k-mesh) to 6 s (280 k-points) on 4 vCPUs, summing to 30 s.", "r²SCAN+rVV10 relaxation, 2 runs (2 atoms, 4 steps): 5 s (7×7×7 k-mesh) and 5 s (6×6×6 k-mesh) on 4 vCPUs.", "r²SCAN+rVV10 relaxation (70 atoms, 2×2×2 k-mesh, 3 steps): 79 s on 16 vCPUs (AMD EPYC).", "r²SCAN+rVV10 single point with band energies, 6 runs (2 atoms): from 4 s to 5 s (both of those: 6×6×6 k-mesh, bands at 45 k-points) on 4 vCPUs, summing to 25 s.", "r²SCAN+rVV10 single point with band energies (70 atoms, 1 k-point, bands at 1 k-point): 18 s on 16 vCPUs (AMD EPYC).", "The learned potential PET-MAD, first guess at the structure, which DFT may not use (2 atoms): 13 s on 4 vCPUs (AMD EPYC).", "The learned potential PET-MAD, relaxations of the shaken end members, with the choice of their supercell (70 atoms): 46 s on 4 vCPUs (AMD EPYC).", "HSE06 single point with band energies, 4 runs (2 atoms, bands at 2 k-points): from 6 s (35 k-points) to 11 s (7×7×7 k-mesh) on 16 vCPUs (AMD EPYC), summing to 34 s.", "icet and the learned potential PET-MAD, search for a special quasirandom structure, and its relaxation to start DFT from (70 atoms): 31 s on 4 vCPUs (AMD EPYC).", "r²SCAN+rVV10+SOC single point with band energies, 2 runs (2 atoms, 35 k-points, bands at 2 k-points): 6 to 7 s each on 4 vCPUs (AMD EPYC).", "r²SCAN+rVV10+SOC single point with band energies (70 atoms, 1 k-point, bands at 1 k-point): 80 s on 16 vCPUs (AMD EPYC).", "HSE06 single point with unfolded bands (70 atoms, 1 k-point, bands at 1 k-point): 14 min on 16 vCPUs (AMD EPYC).", "Together these used 5.0 vCPU-hours.", "Its runs, timed or not, include those on its pure end members."]}}